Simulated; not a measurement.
{"series": "Ru(C2H5)Cl3* + H* → RuCl3* + C2H6*, on the clean faces of conductors", "what_changes": "the face", "about": "These values are gathered from the members' own records, and the series may have further members that aren't given here. A pair of members is compared in the methods that have both. The methods disagree on it if two put it in opposite orders, each by more than any stated margin, and it's otherwise too close to tell if one is within that margin. Signs are counted likewise. A percentage is null where the mean size is within the margin. Agreement between methods doesn't show that they're right.", "quantities": [{"quantity": "the reaction's energy, in eV", "methods_and_checks": ["Plane-wave PAW DFT. rev-vdW-DF2 made the structures and vibrations, from starts that learned potentials proposed, and r²SCAN+rVV10, optB88-vdW and RPBE are single points on those structures. optB88-vdW is close kin to rev-vdW-DF2, so their agreement shows little, and RPBE has no dispersion, so it binds large fragments too weakly. A star marks what is adsorbed. Each fragment is alone in its cell on a clean face, where a film that grows is crowded and rough. Energies are electronic, with no zero-point energy unless they say so. Against 9 binding energies of H, O and small molecules on Ru, Rh and Ir, derived from measurements, the mean absolute error was 0.33 eV (29% of the mean size) in rev-vdW-DF2, 0.49 (43%) in r²SCAN+rVV10, 0.33 (29%) in optB88-vdW and 0.29 (25%) in RPBE. In rev-vdW-DF2, all of them were too strong. RPBE's error is mostly that of NH₃ and two alkanes, which it binds too weakly or not at all. In rev-vdW-DF2, 7 differences between them of over 0.2 eV (0.61 on average) were 25% off, and 100% had the right sign. So rev-vdW-DF2 missed our pass mark (0.2 eV and 25%, with differences under 50% off and 85% right in sign). Trends between faces are barely tested. No measured case had a halogen, a precursor or a large ligand, or was on Mo or a compound. In all 26 whole reactions that were checked against tabulated enthalpies (of metal halides, carbonyls and RuO₄), all four methods put the way from the gaseous precursor to the film too far uphill, by a mean 1.6 to 1.9 eV a molecule (47% to 57% of the mean size). Their spread doesn't show this error, and how it's shared among the steps is unknown."], "members": [{"member": "Ru(0001)", "rev-vdW-DF2": 0.56, "r²SCAN+rVV10": 0.77, "optB88-vdW": 0.42, "RPBE": 0.21}, {"member": "RuAl(100)", "note": "RuCl3* is 0.34 eV higher in rev-vdW-DF2 in the lowest pose found with no bond past the usual limit.", "rev-vdW-DF2": 0.36, "r²SCAN+rVV10": 0.48, "optB88-vdW": 0.34, "RPBE": -0.14}, {"member": "RuAl(110)", "rev-vdW-DF2": 0.55, "r²SCAN+rVV10": 0.69, "optB88-vdW": 0.49, "RPBE": 0.38}], "agreement": {"margin": 0.05, "all methods but RPBE": {"on_each_member's_sign": {"agree": 3, "disagree": 0}, "on_each_pair's_order": {"agree": 2, "disagree": 1}}, "all methods": {"on_each_member's_sign": {"agree": 2, "disagree": 1}, "on_each_pair's_order": {"agree": 2, "disagree": 1}}, "r²SCAN+rVV10 against rev-vdW-DF2": {"on_each_member's_sign": {"agree": 3, "disagree": 0}, "on_each_pair's_order": {"agree": 2, "disagree": 0, "too_close_to_tell": 1}, "mean_difference": 0.157, "mean_absolute_difference_as_percent_of_the_mean_size": 32.0, "mean_absolute_difference_in_changes_between_members_as_percent_of_their_mean_size": 45.0}, "optB88-vdW against rev-vdW-DF2": {"on_each_member's_sign": {"agree": 3, "disagree": 0}, "on_each_pair's_order": {"agree": 2, "disagree": 0, "too_close_to_tell": 1}, "mean_difference": -0.0733, "mean_absolute_difference_as_percent_of_the_mean_size": 15.0, "mean_absolute_difference_in_changes_between_members_as_percent_of_their_mean_size": 60.0}, "RPBE against rev-vdW-DF2": {"on_each_member's_sign": {"agree": 2, "disagree": 1}, "on_each_pair's_order": {"agree": 2, "disagree": 0, "too_close_to_tell": 1}, "mean_difference": -0.34, "mean_absolute_difference_as_percent_of_the_mean_size": 69.4, "mean_absolute_difference_in_changes_between_members_as_percent_of_their_mean_size": 165.0}}}, {"quantity": "the barrier, as the rise from the reactants to the highest of them, the top and the products, in eV", "methods_and_checks": ["Plane-wave PAW DFT. rev-vdW-DF2 made the structures and vibrations, from starts that learned potentials proposed, and r²SCAN+rVV10, optB88-vdW and RPBE are single points on those structures. optB88-vdW is close kin to rev-vdW-DF2, so their agreement shows little, and RPBE has no dispersion, so it binds large fragments too weakly. A star marks what is adsorbed. Each fragment is alone in its cell on a clean face, where a film that grows is crowded and rough. Energies are electronic, with no zero-point energy unless they say so. Against 15 barriers of small molecules on Ru, Rh, Ir and NiAl, derived from measurements (three are those of functionals that match molecular beams, one of them RPBE), the mean absolute error was 0.41 eV (46% of the mean size) in rev-vdW-DF2, 0.50 (55%) in r²SCAN+rVV10, 0.35 (39%) in optB88-vdW and 0.16 (18%) in RPBE. On average rev-vdW-DF2 put the 7 from the gas 0.56 eV (77%) too low, the 5 splittings on the surface 0.29 eV (31%) too low and the 3 recombinations 0.28 eV (22%) too high. In rev-vdW-DF2, 29 differences between them of over 0.2 eV (0.87 on average) were 58% off, and 86% had the right sign. So rev-vdW-DF2 missed our pass mark (0.2 eV and 25%, with differences under 50% off and 85% right in sign). RPBE met it. Trends between faces are barely tested. No measured case had a halogen, a precursor or a large ligand, or was on Mo or a silicide. In all 26 whole reactions that were checked against tabulated enthalpies (of metal halides, carbonyls and RuO₄), all four methods put the way from the gaseous precursor to the film too far uphill, by a mean 1.6 to 1.9 eV a molecule (47% to 57% of the mean size). Their spread doesn't show this error, and how it's shared among the steps is unknown."], "members": [{"member": "Ru(0001)", "note": "On the lowest proposed path DFT couldn't converge this step's saddle, so the barrier is only an estimate, which may be too high or too low. Further bonds part past its top.", "r²SCAN+rVV10": 0.93, "optB88-vdW": 0.81, "RPBE": 0.69}, {"member": "RuAl(100)", "note": "RuCl3* is 0.34 eV higher in rev-vdW-DF2 in the lowest pose found with no bond past the usual limit. The minimum just before the top, with the reactants side by side, lies 0.14 eV below them apart, so the barrier from there is that much higher.", "r²SCAN+rVV10": 0.56, "optB88-vdW": 0.62, "RPBE": 0.4}, {"member": "RuAl(110)", "rev-vdW-DF2": 0.85, "r²SCAN+rVV10": 1.01, "optB88-vdW": 0.78, "RPBE": 0.74}]}]}